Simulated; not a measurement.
{"formula": "CoTiO3", "space_group": "R-3", "property": "the band gap in LAK, TASK, mTASK or HLE17, semilocal stand-ins for a hybrid", "method": {"name": "a meta-GGA made for gaps, starting from the crystal as relaxed in r²SCAN+U (U = 2.3 eV on Co and 1.4 eV on Ti)", "program": "VASP 6.6.1", "settings": {"functional": "mTASK"}, "run_in": "mTASK", "in_general": "Each meta-GGA is self-consistent on the ground state's structure and magnetic order, without spin–orbit coupling. Against measured gaps, our mean signed errors for s–p semiconductors and for insulators over 4.5 eV were: TASK +0.1 and −0.5 eV, mTASK +0.4 and +0.5, LAK −0.2 and −2.4, HLE17 −0.3 and −1.7, and r²SCAN −0.6 and −2.5. All were low for oxides with empty d shells, and TASK averaged −0.7 in oxides and fluorides. VASP gives the levels, and our own scripts find the band edges. Any check in GPAW calls Libxc through a wrapper of our own for LAK and HLE17, and makes some of its PAW files afresh."}, "structure": {"cell": {"a": 5.08, "c": 13.897}, "sites": [["Co", "6c", 0, 0, 0.1432], ["Ti", "6c", 0, 0, 0.3546], ["O", "18f", 0.0183, 0.3719, 0.9208]], "relaxed_in": "r²SCAN+U (U = 2.3 eV on Co and 1.4 eV on Ti)", "starting_structure": "a measured one from the Crystallography Open Database"}, "values": {"band_gap_in_mTASK_in_eV": 2.15, "excess_of_the_least_direct_gap_over_the_band_gap_in_mTASK_in_eV": 0.02}, "notes_on_the_results": {"notes": ["Band gap in mTASK, by VASP, on the structure and in the magnetic order that r²SCAN+U gave: 2.15 eV, indirect. The least direct gap is 2.17 eV. That is in the zone of the magnetic cell, which is twice as large as the crystal's primitive cell and folds its bands. It has no U, but was started by a run in r²SCAN with one, in the ground state's filling of the d orbitals, and kept that filling.", "Band gap in r²SCAN+U itself, by our DFT code in the ground state: 2.88 eV, indirect.", "Moments within atomic spheres in mTASK: Co 2.65 μB (r²SCAN+U has 2.59)."]}, "run_times": {"this_calculation": ["VASP, mTASK ground state and band-edge search, including its r²SCAN+U start (20 atoms, 49 k-points, spin-polarised): 58 min on 16 vCPUs (AMD EPYC)."]}}